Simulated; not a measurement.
{"formula": "Ba2Ti6O13", "space_group": "C2/m", "property": "Bader charges", "method": {"name": "r²SCAN+U (U = 1.4 eV on Ti), with Bader's analysis of the density", "program": "our DFT code", "known_error": "In our tests on over 100 crystals, our DFT code's and VASP's mean charges of an element differed by 0.01 e in the median, and by about 0.3 e at most, in perchlorates, where our DFT code's match a calculation with all the electrons."}, "notes": ["Sites are numbered by element in the order of the structure's list, and are given only where an element's atoms differ by 0.05 e or more.", "A Bader charge is not an oxidation state: in a salt it's usually smaller, and in an alloy it also counts how the atoms share the space.", "Our own script averages the atoms' charges, and gives any maximum of the density on a bond between two like atoms of a non-metal or metalloid to those atoms.", "The remaining notes are on the crystal's structure and ground state.", "A non-collinear magnetic order, of which none was calculated, may be lower.", "r²SCAN+U can choose the wrong magnetic order, or give one to a crystal that really has none.", "A U can give moments to a compound with one d electron that really has none, as it does the metal SrVO₃, and VO₂, whose ions really pair."], "caution": "The crystal's structure or ground state is in some doubt; see the notes after the results.", "values": {"mean_charges_e": {"Ba": 1.65, "Ti": 2.25, "O": -1.29}, "charges_of_unlike_sites_e": {"Ti1": 2.31, "Ti2": 2.33, "Ti3": 2.11, "O1": -1.29, "O2": -1.26, "O3": -1.24, "O4": -1.26, "O5": -1.35, "O6": -1.33, "O7": -1.31}, "mean_basin_volumes_Å3": {"Ba": 23.7, "Ti": 7.3, "O": 13.6}}, "structure": {"cell": {"a": 15.177, "b": 3.954, "c": 9.086, "beta": 98.39}, "sites": [["Ba", "4i", 0.4491, 0, 0.2246], ["Ti", "4i", 0.1206, 0, 0.0991], ["Ti", "4i", 0.1688, 0, 0.4435], ["Ti", "4i", 0.2472, 0, 0.7787], ["O", "2a", 0, 0, 0], ["O", "4i", 0.0709, 0, 0.3011], ["O", "4i", 0.13, 0, 0.6202], ["O", "4i", 0.1697, 0, 0.9201], ["O", "4i", 0.2357, 0, 0.2461], ["O", "4i", 0.2996, 0, 0.57], ["O", "4i", 0.3754, 0, 0.8896]], "relaxed_in": "r²SCAN+U (U = 1.4 eV on Ti)", "starting_structure": "a calculated one from the Materials Project"}, "ground_state": {"method": "r²SCAN+U", "program": "our DFT code", "energy_above_hull_meV_per_atom": 0, "magnetic_order": "antiferromagnetic"}, "notes_on_the_results": {"notes": ["The remaining notes are on the crystal's structure and ground state.", "One compound that might be among its lowest competing phases, BaTi₇O₁₄ (from the Materials Project, space group P-1, with 88 atoms in its primitive cell), went uncalculated, so the energy above the hull may be too low."]}, "run_times": {"this_property": ["Our DFT code, r²SCAN+U single point with Bader charges (42 atoms, 80 k-points, spin-polarised): 74 s on 16 vCPUs (AMD EPYC)."]}}